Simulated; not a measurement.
{"formula": "LaTi2Al20", "space_group": "Fd-3m", "property": "relaxed structure and ground state", "method": {"name": "PBE", "program": "dft", "in_general": "The crystal is relaxed with density functional theory in a plane-wave PAW code, using PBE, a GGA functional, with spin. DFT starts from a learned potential's guess (PET-MAD or PET-OMat) where that lies near the starting structure, and from the starting structure too where the guess goes far. A few collinear magnetic orders are tried wherever a moment survives, and the relaxation keeps the starting symmetry unless such an order lowers it. All this is at 0 K, for perfectly ordered crystals, without zero-point energy, spin–orbit coupling, a Hubbard U or long-range dispersion forces."}, "values": {"volume_Å3_per_atom": 17.46, "density_g_per_cm3": 3.2, "formation_energy_eV_per_atom": -0.245, "band_gap_eV": 0.0, "magnetic_order": "none"}, "structure": {"origin_choice": 2, "cell": {"a": 14.754}, "sites": [["La", "8a", 0.125, 0.125, 0.125], ["Ti", "16d", 0.5, 0.5, 0.5], ["Al", "16c", 0, 0, 0], ["Al", "48f", 0.4871, 0.125, 0.125], ["Al", "96g", 0.0591, 0.0591, 0.3257]], "relaxed_in": "PBE", "starting_structure": "a measured one from the Crystallography Open Database", "before_relaxation": {"space_group": "Fd-3m", "origin_choice": 2, "cell": {"a": 14.771}, "sites": [["La", "8a", 0.125, 0.125, 0.125], ["Ti", "16d", 0.5, 0.5, 0.5], ["Al", "16c", 0, 0, 0], ["Al", "48f", 0.4871, 0.125, 0.125], ["Al", "96g", 0.0591, 0.0591, 0.3256]]}}, "measured": ["Measured at 298 K: a = 14.771 Å (Kangas et al., Journal of Solid State Chemistry, 2012; COD 1562862). The relaxed volume is 0.3% smaller. In the measured cell, the relaxed fractional coordinates put every atom within 0.01 Å of its measured place."], "notes_on_the_results": {"notes": ["Relaxed LaTi₂Al₂₀: space group Fd-3m, 46 atoms in the primitive cell, 17.46 Å³ per atom, 3.20 g/cm³", "Neighbours: La has 16 Al (4 at 3.19 and 12 at 3.27 Å). Ti has 12 Al (6 at 2.62 and 6 at 2.85 Å) [icosahedron]. Al1 has 12 Al at 3.15 Å and 2 La at 3.19 Å. Al2 has 2 Ti at 2.62 Å and 10 Al (2 at 2.75, 4 at 2.88 and 4 at 2.89 Å). Al3 has 10 Al at 2.75 to 3.15 Å, 1 Ti at 2.85 Å and 1 La at 3.27 Å.", "Formation energy: −0.245 eV per atom, from double hcp La (space group P6_3/mmc), hcp Ti (space group P6_3/mmc) and fcc Al (space group Fm-3m).", "Magnetism: no moments survive from a start with parallel spins.", "Band gap (PBE): none, so it is a metal. The density of states at the Fermi level, averaged over about 0.1 eV, is 0.35 per eV per atom."]}, "run_times": {"this_calculation": ["The learned potential PET-MAD, first guess at the structure, which DFT may not use (46 atoms): 7 s on 4 vCPUs (AMD EPYC).", "PBE single point, 2 runs (46 atoms): 13 s (4×4×4 k-mesh, light settings) and 39 s (16 k-points, spin-polarised) on 4 vCPUs (AMD EPYC).", "PBE single point, 2 runs (46 atoms): 7 s (4×4×4 k-mesh, spin-polarised, light settings) and 12 s (5×5×5 k-mesh) on 16 vCPUs (AMD EPYC).", "PBE relaxation (46 atoms, 4×4×4 k-mesh, 5 steps): 15 s on 16 vCPUs (AMD EPYC).", "PBE single point with band energies (46 atoms, 4×4×4 k-mesh, bands at 32 k-points): 37 s on 16 vCPUs (AMD EPYC).", "Together these used 23 vCPU-minutes."]}}